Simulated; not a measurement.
{"formula": "AgSbSCl2", "space_group": "Cmcm", "property": "effective masses", "method": {"name": "r²SCAN+rVV10 without spin–orbit coupling or phonons, as the bare bands' conductivity masses, averaged over each edge's carriers at 300 K", "program": "The DFT code and BoltzTraP2 26.3.1", "known_error": "In our tests against HSE06 with spin–orbit coupling, r²SCAN's mean masses were 8% off for the electrons of 12 semiconductors and 13% off for the holes of nine, which were mostly too light."}, "notes": ["The layers lie in the ac plane.", "A carrier's mass is the harmonic mean over directions.", "The distance to the next band is the least at one k-point, among the states within 0.1 eV of the edge.", "Spin–orbit coupling on its heavy atoms can change the masses markedly.", "Coordinates of k are in the reciprocal axes of the conventional cell.", "The remaining notes are on the crystal's structure and ground state.", "r²SCAN+rVV10 puts Cu's and Ag's filled d levels too high, so such a compound's gap is typically 1 to 2 eV too narrow, and can close."], "structure": {"cell": {"a": 3.884, "b": 13.922, "c": 8.662}, "sites": [["Ag", "4a", 0, 0, 0], ["Sb", "4c", 0, 0.2976, 0.25], ["S", "4c", 0, 0.9184, 0.25], ["Cl", "8f", 0, 0.3452, 0.5543]], "relaxed_in": "r²SCAN+rVV10", "starting_structure": "a calculated one from the Alexandria database"}, "values": {"electron_mass_mₑ": 0.37, "electron_masses_by_direction_mₑ": {"along a": 0.18, "along c": 0.41, "along b": 8.0}, "electron_mass_within_layers_mₑ": 0.25, "electron_density_of_states_mass_mₑ": 0.83, "effective_density_of_conduction_states_at_300_K_per_cm3": 1.9e+19, "conduction_bottom_at": "zone-boundary point k = (0, 1, 0)", "distance_to_the_next_conduction_band_eV": 0.78, "hole_mass_mₑ": 1.2, "hole_masses_by_direction_mₑ": {"along b": 0.79, "along c": 0.99, "along a": 3.2}, "hole_mass_within_layers_mₑ": 1.5, "hole_density_of_states_mass_mₑ": 1.6, "effective_density_of_valence_states_at_300_K_per_cm3": 4.8e+19, "valence_top_at": "zone-boundary point k = (0, 1, 0)", "distance_to_the_next_valence_band_eV": 0.33}, "ground_state": {"method": "r²SCAN+rVV10", "program": "dft", "energy_above_hull_meV_per_atom": 18, "magnetic_order": "none"}, "run_times": {"this_property": ["r²SCAN+rVV10 single point with band energies, 6 runs (10 atoms, 40 k-points): from 5 s (bands at 253 k-points) to 22 s (bands at 257 k-points) on 16 vCPUs, summing to 68 s.", "BoltzTraP2, band interpolation and Boltzmann transport (10 atoms, 3 bands, 814 irreducible k-points): 27 s on 4 vCPUs (AMD EPYC).", "Together these used 20 vCPU-minutes."]}}